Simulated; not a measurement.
{"formula": "YAgPo2", "space_group": "P-42_1m", "property": "Bader charges", "method": {"name": "r²SCAN+rVV10, with Bader's analysis of the density", "program": "our DFT code", "known_error": "In our tests on over 100 crystals, our DFT code's and VASP's mean charges of an element differed by 0.01 e in the median, and by about 0.3 e at most, in perchlorates, where our DFT code's match a calculation with all the electrons."}, "notes": ["A Bader charge is not an oxidation state: in a salt it's usually smaller, and in an alloy it also counts how the atoms share the space.", "Our own script averages the atoms' charges, and gives any maximum of the density on a bond between two like atoms of a non-metal or metalloid to those atoms.", "The values leave out spin–orbit coupling.", "The remaining notes are on the crystal's structure and ground state.", "Nearly all the compounds of Po from which the hull is built are copies of like elements' compounds, so a missing competing phase is likelier than usual.", "The ground state's two gaps alone don't show whether spin–orbit coupling has inverted the bands.", "Without spin–orbit coupling, the gap in r²SCAN+rVV10 of a compound of Pb, Bi or Po can be far wider than the real one, as it is in PbTe and Bi₂Te₃.", "With spin–orbit coupling a gap in r²SCAN+rVV10 is usually too narrow, unless the bands are inverted, so it needn't be nearer the real one than the gap without."], "structure": {"cell": {"a": 7.23, "c": 4.783}, "sites": [["Y", "2c", 0, 0.5, 0.181], ["Ag", "2a", 0, 0, 0], ["Po", "4e", 0.2038, 0.7038, 0.6999]], "relaxed_in": "r²SCAN+rVV10", "starting_structure": "a guess, made by putting other elements into another crystal's structure, with its cell estimated from like compounds, by learned potentials and a fit to DFT's volumes"}, "values": {"mean_charges_e": {"Y": 1.79, "Ag": 0.02, "Po": -0.9}, "mean_basin_volumes_Å3": {"Y": 17.0, "Ag": 24.7, "Po": 41.6}}, "ground_state": {"method": "r²SCAN+rVV10", "program": "our DFT code", "energy_above_hull_meV_per_atom": 39, "magnetic_order": "none"}, "run_times": {"this_property": ["Our DFT code, r²SCAN+rVV10 single point with Bader charges (8 atoms, 144 k-points): 43 s on 4 vCPUs (Intel Xeon)."]}}